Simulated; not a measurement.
{"formula": "Mg5Zr3", "space_group": "Cmmm", "property": "Bader charges", "method": {"name": "r²SCAN, with Bader's analysis of the density", "program": "our DFT code", "known_error": "In our tests on over 100 crystals, our DFT code's and VASP's mean charges of an element differed by 0.01 e in the median, and by about 0.3 e at most, in perchlorates, where our DFT code's match a calculation with all the electrons."}, "notes": ["Sites are numbered by element in the order of the structure's list, and are given only where an element's atoms differ by 0.05 e or more.", "A Bader charge is not an oxidation state: in a salt it's usually smaller, and in an alloy it also counts how the atoms share the space.", "Our own script averages the atoms' charges, and gives any maximum of the density on a bond between two like atoms of a non-metal or metalloid to those atoms.", "Electrons between the atoms, as in an electride, count as an atom's unless the density has a maximum there.", "The remaining notes are on the crystal's structure and ground state.", "r²SCAN can give a metal moments that are too large, or that the real one lacks, and can choose the wrong order."], "caution": "The crystal's structure or ground state is in some doubt; see the notes after the results.", "values": {"mean_charges_e": {"Mg": 1.04, "Zr": -1.73}, "charges_of_unlike_sites_e": {"Mg1": 0.74, "Mg2": 1.19, "Mg3": 1.03, "Zr1": -1.62, "Zr2": -1.78}, "mean_basin_volumes_Å3": {"Mg": 11.0, "Zr": 41.6}}, "structure": {"cell": {"a": 8.799, "b": 9.166, "c": 4.467}, "sites": [["Mg", "2a", 0, 0, 0], ["Mg", "4e", 0.25, 0.25, 0], ["Mg", "4j", 0, 0.2463, 0.5], ["Zr", "2b", 0.5, 0, 0], ["Zr", "4h", 0.2639, 0, 0.5]], "relaxed_in": "r²SCAN", "starting_structure": "a calculated one from the Alexandria database"}, "ground_state": {"method": "r²SCAN", "program": "our DFT code", "energy_above_hull_meV_per_atom": 81, "magnetic_order": "antiferromagnetic"}, "notes_on_the_results": {"notes": ["The remaining notes are on the crystal's structure and ground state.", "Another structure of this formula, one from Alexandria in space group P4/mmm, lies 62 meV per atom below the crystal."]}, "run_times": {"this_property": ["Our DFT code, r²SCAN single point with Bader charges (16 atoms, 256 k-points, spin-polarised): 6.9 min on 16 vCPUs (Intel Xeon)."]}}